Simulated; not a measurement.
{"formula": "TlTaCl6", "space_group": "C2/c", "property": "electric field gradients and quadrupole couplings", "method": {"name": "r²SCAN+rVV10", "program": "dft", "known_error": "In our tests on 74 crystals, 83 quadrupole couplings of various elements lay typically 10% from the measured ones, and within 25% four times in five, though small ones can be far off."}, "notes": ["The gradients are for atoms at rest. Vzz is the tensor's principal value of largest size. A coupling is the size of eQVzz/h, for the isotope's tabulated quadrupole moment Q (Stone, IAEA, INDC(NDS)-0833, 2021). A site's number counts its element's sites in the structure's order.", "Spin–orbit coupling is left out, which can move the gradients at and beside Tl and Ta. In our tests it moved some heavy elements' by next to nothing, and Bi's in Bi₂Se₃ by over half.", "We haven't compared a gradient at Tl with measurement, so the known error doesn't cover it.", "The remaining notes are on the crystal's structure and ground state.", "The gap of a halide in r²SCAN+rVV10 is typically 25 to 35% too narrow, by our tests."], "values": {"sites": {"Tl": {"Vzz_1e21_V_per_m2": -0.84, "asymmetry": 0.57}, "Ta": {"Vzz_1e21_V_per_m2": 0.83, "asymmetry": 0.6, "isotope": "181Ta", "quadrupole_coupling_size_MHz": 63.4, "highest_NQR_line_MHz": 13.1}, "Cl1": {"Vzz_1e21_V_per_m2": 8.03, "asymmetry": 0.32, "Vzz_axis": "towards a neighbouring Ta", "isotope": "35Cl", "quadrupole_coupling_size_MHz": 15.9, "highest_NQR_line_MHz": 8.07}, "Cl2": {"Vzz_1e21_V_per_m2": 7.2, "asymmetry": 0.35, "Vzz_axis": "towards a neighbouring Ta", "isotope": "35Cl", "quadrupole_coupling_size_MHz": 14.2, "highest_NQR_line_MHz": 7.26}, "Cl3": {"Vzz_1e21_V_per_m2": 7.25, "asymmetry": 0.52, "Vzz_axis": "towards a neighbouring Ta", "isotope": "35Cl", "quadrupole_coupling_size_MHz": 14.3, "highest_NQR_line_MHz": 7.48}}}, "structure": {"cell": {"a": 11.708, "b": 6.103, "c": 11.786, "beta": 101.19}, "sites": [["Tl", "4e", 0, 0.0849, 0.25], ["Ta", "4c", 0.25, 0.25, 0], ["Cl", "8f", 0.0768, 0.4017, 0.8936], ["Cl", "8f", 0.1454, 0.0654, 0.5332], ["Cl", "8f", 0.2121, 0.4091, 0.171]], "relaxed_in": "r²SCAN+rVV10", "starting_structure": "a calculated one from the Materials Project"}, "ground_state": {"method": "r²SCAN+rVV10", "program": "dft", "energy_above_hull_meV_per_atom": 0, "magnetic_order": "none"}, "notes_on_the_results": {"notes": ["By Löwdin's projections, Cl1's p orbital along the axis of Vzz holds 1.69 electrons, and the two across it 1.82 each on average; Cl2's p orbital along the axis of Vzz holds 1.70 electrons, and the two across it 1.82 each on average; Cl3's p orbital along the axis of Vzz holds 1.70 electrons, and the two across it 1.82 each on average. These counts move charge from anions to cations, so they compare only between sites with like neighbours, and to about 0.03 electron. In our tests an imbalance of under 0.2 electron followed the gradient poorly."]}, "run_times": {"this_property": ["r²SCAN+rVV10 single point with electric field gradients (16 atoms, 98 k-points): 15 s on 16 vCPUs (Intel Xeon).", "r²SCAN+rVV10 single point (16 atoms, 98 k-points): 18 s on 16 vCPUs (Intel Xeon).", "Together these used 8.8 vCPU-minutes."]}}